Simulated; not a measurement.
{"formula": "La2Ni3RuP4", "space_group": "P-4m2", "property": "Bader charges", "method": {"name": "r²SCAN, with Bader's analysis of the density", "program": "our DFT code", "known_error": "In our tests on over 100 crystals, our DFT code's and VASP's mean charges of an element differed by 0.01 e in the median, and by about 0.3 e at most, in perchlorates, where our DFT code's match a calculation with all the electrons."}, "notes": ["Sites are numbered by element in the order of the structure's list, and are given only where an element's atoms differ by 0.05 e or more.", "A Bader charge is not an oxidation state: in a salt it's usually smaller, and in an alloy it also counts how the atoms share the space.", "Our own script averages the atoms' charges, and gives any maximum of the density on a bond between two like atoms of a non-metal or metalloid to those atoms.", "Electrons between the atoms, as in an electride, count as an atom's unless the density has a maximum there."], "caution": "The crystal's structure or ground state is in some doubt; see the notes after the results.", "values": {"mean_charges_e": {"La": 1.55, "Ni": -0.04, "Ru": -0.23, "P": -0.69}, "charges_of_unlike_sites_e": {"Ni1": 0.06, "Ni2": -0.09, "P1": -0.57, "P2": -0.59, "P3": -0.8}, "mean_basin_volumes_Å3": {"La": 19.1, "Ni": 12.0, "Ru": 16.7, "P": 16.6}}, "structure": {"cell": {"a": 4.085, "c": 9.446}, "sites": [["La", "2g", 0, 0.5, 0.2594], ["Ni", "1a", 0, 0, 0], ["Ni", "2g", 0, 0.5, 0.6081], ["Ru", "1b", 0.5, 0.5, 0], ["P", "1c", 0.5, 0.5, 0.5], ["P", "1d", 0, 0, 0.5], ["P", "2g", 0, 0.5, 0.8669]], "relaxed_in": "r²SCAN", "starting_structure": "a calculated one from the Alexandria database"}, "ground_state": {"method": "r²SCAN", "program": "our DFT code", "energy_above_hull_meV_per_atom": 61, "magnetic_order": "ferromagnetic", "kind_of_order_is_decided_in_this_method": false}, "notes_on_the_results": {"notes": ["The remaining notes are on the crystal's structure and ground state.", "The magnetic order is undecided, since the lowest states are too close to rank with confidence. DFT often gives a metal weak moments that the real one lacks, so this one's may not be real."]}, "run_times": {"this_property": ["Our DFT code, r²SCAN single point with Bader charges (10 atoms, 576 k-points, spin-polarised): 40 s on 16 vCPUs (AMD EPYC)."]}}